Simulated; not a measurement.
{"formula": "BaCuNpSe3", "space_group": "P2_1/m", "property": "Bader charges", "method": {"name": "r²SCAN+rVV10, with Bader's analysis of the density", "program": "our DFT code", "known_error": "In our tests on over 100 crystals, our DFT code's and VASP's mean charges of an element differed by 0.01 e in the median, and by about 0.3 e at most, in perchlorates, where our DFT code's match a calculation with all the electrons."}, "notes": ["A Bader charge is not an oxidation state: in a salt it's usually smaller, and in an alloy it also counts how the atoms share the space.", "Our own script averages the atoms' charges, and gives any maximum of the density on a bond between two like atoms of a non-metal or metalloid to those atoms.", "The values leave out spin–orbit coupling.", "The remaining notes are on the crystal's structure and ground state.", "A partly filled 5f shell has several states in r²SCAN, and a calculation can end in one that is up to 0.1 eV per atom above the lowest, with another gap and another ranking of the magnetic orders.", "The ground state's moments on neptunium are the spins alone, without the orbital moments that spin–orbit coupling brings. The real moments on neptunium, and their order, may be quite different, or they may vanish.", "r²SCAN puts the filled 5f levels of neptunium too high and the empty ones too low, so the real gap may be much wider than r²SCAN's.", "With spin–orbit coupling a gap in r²SCAN+rVV10 is usually too narrow, so it needn't be nearer the real one than the gap without.", "r²SCAN+rVV10 can choose the wrong magnetic order, or give one to a crystal that really has none."], "caution": "The crystal's structure or ground state is in some doubt; see the notes after the results.", "values": {"mean_charges_e": {"Ba": 1.45, "Cu": 0.3, "Np": 1.75, "Se": -1.17}, "mean_basin_volumes_Å3": {"Ba": 26.9, "Cu": 14.8, "Np": 21.3, "Se": 32.1}}, "structure": {"cell": {"a": 4.215, "b": 10.856, "c": 7.27, "beta": 106.87}, "sites": [["Ba", "2e", 0.2534, 0.25, 0.5096], ["Cu", "2e", 0.5263, 0.25, 0.0656], ["Np", "2a", 0, 0, 0], ["Se", "2e", 0.9296, 0.25, 0.8633], ["Se", "4f", 0.3632, 0.5677, 0.7252]], "relaxed_in": "r²SCAN+rVV10", "starting_structure": "a calculated one from the Open Quantum Materials Database"}, "ground_state": {"method": "r²SCAN+rVV10", "program": "our DFT code", "energy_above_hull_meV_per_atom": 0, "magnetic_order": "ferromagnetic", "kind_of_order_is_decided_in_this_method": false}, "notes_on_the_results": {"notes": ["The remaining notes are on the crystal's structure and ground state.", "The crystal's structure is within 0.1 Å of space group Cmcm.", "The magnetic order is undecided, since the lowest states are too close to rank with confidence.", "The gap depends on the order: in r²SCAN+rVV10 and on the same k-points, another state, with opposed spins and no net moment, has a gap that is 0.19 eV wider."]}, "run_times": {"this_property": ["Our DFT code, r²SCAN+rVV10 single point with Bader charges (12 atoms, 120 k-points, spin-polarised): 6.5 min on 16 vCPUs (Intel Xeon)."]}}